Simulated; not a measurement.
{"material": "amorphous SiO₂/largely crystalline HfO₂ with an oxide layer of 75% Ba and 25% Cs", "family": "dipole layers between amorphous silica and largely crystalline hafnia", "design": {"dopant": "Ba", "codopant": "Cs", "share": 25}, "added_cations_1e14_per_cm2": {"Ba": 5.44, "Cs": 1.81}, "method": "Learned potentials made this structure. NEP89 quenched the two films, and PET-MAD relaxed them, and then, with every mass set to 25 u, melted the middle of the stack at 5000 K, held it at 3200 K for 4.5 ps, cooled it to 1400 K in 9 ps and then to 100 K, and relaxed it. r²SCAN at 500 eV (PAW, Γ point, dipole correction) then relaxed it for up to 12 steps, towards 0.12 eV/Å. Atoms tagged 0 stayed where the potentials put them, and those tagged 2 moved as one body. The undoped stacks' and crystalline oxides' values were calculated beforehand in the DFT code, with the same PAW files. A threshold shift is the vacuum step of a blank, which is the same stack with a layer of HfO₂, less this stack's.", "check_against_measurements": "This method missed its check: for six elements, differences between mean shifts were 0.32 V off, where 0.25 was allowed and predicting no change gives 0.44. That supports a large change's direction, and not its size. The other quantities are unchecked. No measured shift was compared for Ba. No measured shift was compared for Cs.", "limits": "There is no silicon channel, gate metal or fixed charge, and the layer was put at the interface by hand. The potentials have no explicit long-range electrostatics. PET-MAD's energies favour large dipoles more than r²SCAN's do, so it probably exaggerates differences between layers. The slab's free faces can set its gap. The melt's height is fixed by an assumed volume for each oxide, which the added thickness mostly repeats.", "note": "This is one small glass. Its step scatters from glass to glass by 0.6 to 1.2 V, depending on the layer, so only the mean of many is a prediction. A state's shares are as the DFT code divides it among the atoms, and another division would give other shares.", "zero_of_the_shifts": "The blank only adds HfO₂ to HfO₂, which should shift nothing, yet its vacuum step lies 0.26 ± 0.05 V from that of the stack with no layer, for an unknown cause. So the zero of these shifts is unsure by about that much, and those from the blank were mostly more negative than the measured ones.", "threshold_shift_of_all_cells_V": {"mean": -1.542, "standard_error": 0.089, "cells": 127, "mean_from_the_stack_with_no_layer": -1.273}, "r2SCAN": {"vacuum_step_hafnia_less_silica_eV": -1.141, "slab_gap_eV": 3.815, "highest_filled_state_shares": {"Si": 0.01, "O": 0.95, "Hf": 0.02, "Ba": 0.02, "Cs": 0.0}, "lowest_empty_state_shares": {"Si": 0.0, "O": 0.4, "Hf": 0.6, "Ba": 0.01, "Cs": 0.0}, "threshold_shift_V": -0.264, "largest_force_left_eV_per_angstrom": 0.102, "dopants": {"Ba": {"effective_coordination_number": 5.65, "oxygen_bond_angstrom": 2.71, "share_of_its_oxygens_on_Si": 0.33, "share_of_its_oxygens_on_Hf": 0.7}, "Cs": {"effective_coordination_number": 7.34, "oxygen_bond_angstrom": 2.984, "share_of_its_oxygens_on_Si": 0.8, "share_of_its_oxygens_on_Hf": 0.27}}, "Si_O_Si_bridges": 45, "oxygens_on_one_Si": 6, "O_O_bonds": 0}, "structure_from_the_learned_potentials": {"cell_angstrom": [10.5, 10.5, 30.0], "elements": "Si O Si O O Si Si O Si O O O O Si O Si O O O O Si O Si O O Si Si Si O O O O Si O O Si O O O Si O O O Si O Si O O O O O O O Si Si O O O O O O O Si Si Si O Si O O Si O O O Hf O O O Hf Hf O Hf O O O O O O O O O O Hf O O O Hf O O O Hf O O O O O Hf O O O Hf O Hf O Hf Hf O Hf O O O O O Hf Hf O Hf Hf O O O Hf O Hf Hf O O Hf O O O Hf O Hf Hf Ba O Ba Cs Ba Ba O O O O O O Ba Ba Cs", "tags": "000011000110111111111010000111101010110101001101010011001110000000001100122111212212122122211111112122112221221221221211122211112212211221222111111111111111111", "positions_angstrom": [[4.75, 7.036, 8.82], [2.42, 5.132, 6.074], [0.911, 1.338, 6.339], [9.968, 1.146, 5.57], [7.797, 0.104, 12.431], [7.314, 5.597, 9.452], [4.015, 5.354, 6.452], [6.361, 6.863, 9.03], [9.177, 10.267, 6.003], [2.181, 8.781, 9.648], [5.347, 1.026, 12.082], [8.077, 5.046, 8.173], [0.494, 2.881, 12.518], [4.054, 0.685, 11.163], [6.495, 4.385, 10.133], [3.117, 8.32, 10.873], [3.717, 5.817, 12.909], [1.65, 6.295, 9.103], [4.453, 0.942, 9.595], [4.182, 7.235, 10.311], [1.676, 4.755, 9.562], [4.184, 5.686, 8.061], [2.271, 6.573, 13.252], [8.884, 2.545, 8.285], [4.571, 6.675, 5.664], [6.017, 2.934, 6.427], [1.333, 4.062, 6.668], [6.911, 1.2, 11.66], [3.916, 9.595, 11.406], [8.197, 7.54, 12.894], [2.126, 6.892, 14.792], [9.097, 10.41, 7.643], [0.192, 4.416, 12.019], [2.568, 8.235, 5.683], [4.915, 3.64, 11.976], [8.727, 3.839, 7.312], [1.664, 1.16, 14.199], [6.95, 1.159, 10.014], [7.56, 3.459, 6.222], [8.186, 6.108, 12.243], [10.188, 4.301, 6.674], [7.338, 2.722, 12.074], [1.618, 2.688, 5.833], [0.97, 7.788, 9.036], [10.307, 7.994, 10.059], [1.919, 2.134, 12.991], [4.386, 8.223, 7.76], [0.302, 4.432, 10.399], [6.209, 0.022, 7.679], [9.756, 0.74, 10.045], [0.701, 8.116, 7.501], [10.209, 9.089, 5.483], [2.848, 4.453, 10.674], [3.518, 4.378, 12.156], [6.171, 10.5, 6.049], [0.667, 1.459, 7.939], [8.256, 6.182, 10.614], [6.809, 5.284, 12.638], [2.253, 7.82, 12.17], [5.818, 1.536, 5.588], [7.659, 10.104, 5.473], [1.819, 3.884, 8.189], [4.148, 8.184, 6.137], [5.887, 1.155, 8.789], [1.2, 8.951, 6.197], [4.926, 4.071, 6.034], [9.696, 1.158, 8.529], [5.078, 9.391, 5.548], [9.283, 4.941, 12.616], [6.425, 4.015, 11.704], [1.77, 10.483, 6.209], [5.759, 2.565, 7.998], [5.112, 0.933, 16.885], [4.372, 2.531, 24.103], [0.372, 9.535, 22.514], [8.07, 8.569, 17.27], [9.407, 5.091, 16.761], [5.93, 2.522, 20.355], [7.038, 7.781, 23.0], [3.867, 3.734, 16.29], [4.375, 6.03, 24.102], [3.229, 0.782, 24.524], [1.527, 0.731, 20.822], [5.671, 7.779, 24.472], [1.195, 5.496, 12.688], [0.374, 6.033, 22.514], [5.622, 9.534, 22.516], [6.424, 9.669, 18.837], [0.419, 4.281, 24.469], [8.148, 2.531, 22.711], [8.15, 6.031, 22.709], [0.58, 5.872, 20.176], [6.89, 7.978, 20.878], [1.742, 2.144, 18.371], [4.248, 8.472, 17.232], [5.381, 9.812, 20.494], [9.418, 10.024, 19.656], [4.358, 8.096, 20.314], [8.478, 4.281, 24.522], [8.08, 4.726, 18.114], [5.62, 2.532, 22.516], [3.23, 7.782, 24.524], [6.53, 4.398, 20.876], [1.704, 7.647, 20.873], [0.369, 2.53, 22.511], [9.624, 2.53, 24.099], [3.228, 4.282, 24.527], [2.828, 3.44, 13.284], [5.67, 4.28, 24.472], [9.627, 9.53, 24.102], [6.915, 0.822, 20.927], [9.623, 6.03, 24.099], [0.422, 0.782, 24.471], [5.261, 2.909, 17.274], [1.787, 4.281, 22.998], [2.9, 9.532, 22.712], [6.253, 9.612, 16.73], [5.623, 6.031, 22.515], [7.357, 0.178, 15.478], [9.904, 7.513, 19.733], [1.78, 4.108, 20.776], [8.481, 0.783, 24.526], [4.374, 9.531, 24.101], [7.037, 0.781, 23.001], [7.294, 6.388, 18.912], [0.698, 9.322, 20.218], [7.807, 9.306, 14.078], [9.656, 4.596, 19.523], [2.898, 2.532, 22.713], [2.901, 6.03, 22.712], [5.774, 6.281, 20.279], [5.67, 0.783, 24.473], [1.787, 0.78, 22.997], [3.218, 7.608, 18.724], [1.664, 6.204, 18.506], [8.149, 9.532, 22.718], [1.789, 7.781, 22.998], [4.405, 3.118, 19.147], [8.48, 7.778, 24.526], [0.421, 7.782, 24.47], [7.036, 4.281, 22.998], [7.195, 2.818, 18.803], [8.161, 8.464, 19.214], [2.627, 2.335, 20.045], [2.634, 0.243, 16.527], [4.488, 5.997, 18.848], [0.145, 9.861, 11.872], [7.839, 8.968, 9.839], [1.482, 4.215, 16.834], [9.529, 2.052, 20.243], [9.666, 9.206, 14.477], [4.298, 0.996, 20.428], [6.297, 8.352, 15.122], [6.618, 4.281, 16.707], [2.659, 1.378, 11.68], [1.761, 9.154, 18.548], [4.974, 6.178, 15.592], [10.299, 7.558, 16.259], [8.71, 2.637, 14.774]]}, "structure_after_r2SCAN": {"cell_angstrom": [10.5, 10.5, 30.0], "elements": "Si O Si O O Si Si O Si O O O O Si O Si O O O O Si O Si O O Si Si Si O O O O Si O O Si O O O Si O O O Si O Si O O O O O O O Si Si O O O O O O O Si Si Si O Si O O Si O O O Hf O O O Hf Hf O Hf O O O O O O O O O O Hf O O O Hf O O O Hf O O O O O Hf O O O Hf O Hf O Hf Hf O Hf O O O O O Hf Hf O Hf Hf O O O Hf O Hf Hf O O Hf O O O Hf O Hf Hf Ba O Ba Cs Ba Ba O O O O O O Ba Ba Cs", "tags": "000011000110111111111010000111101010110101001101010011001110000000001100122111212212122122211111112122112221221221221211122211112212211221222111111111111111111", "positions_angstrom": [[4.75, 7.036, 8.82], [2.42, 5.132, 6.074], [0.911, 1.338, 6.339], [9.968, 1.146, 5.57], [7.867, 0.105, 12.306], [7.315, 5.6, 9.451], [4.015, 5.354, 6.452], [6.361, 6.863, 9.03], [9.177, 10.267, 6.003], [2.17, 8.815, 9.616], [5.384, 1.018, 12.04], [8.077, 5.046, 8.173], [0.511, 2.914, 12.327], [4.086, 0.698, 11.126], [6.511, 4.384, 10.137], [3.112, 8.358, 10.834], [3.733, 5.833, 12.79], [1.715, 6.328, 9.067], [4.46, 0.901, 9.556], [4.187, 7.276, 10.302], [1.694, 4.791, 9.522], [4.184, 5.686, 8.061], [2.298, 6.574, 13.15], [8.884, 2.545, 8.285], [4.571, 6.675, 5.664], [6.017, 2.934, 6.427], [1.333, 4.062, 6.668], [6.948, 1.218, 11.622], [3.868, 9.63, 11.424], [8.318, 7.503, 12.924], [2.208, 6.873, 14.694], [9.097, 10.41, 7.643], [0.184, 4.459, 11.917], [2.568, 8.235, 5.683], [4.933, 3.625, 11.961], [8.727, 3.839, 7.312], [1.597, 1.18, 13.983], [6.968, 1.185, 9.984], [7.56, 3.459, 6.222], [8.212, 6.102, 12.23], [10.188, 4.301, 6.674], [7.359, 2.731, 12.079], [1.618, 2.688, 5.833], [0.97, 7.788, 9.036], [10.314, 7.953, 10.066], [1.911, 2.18, 12.819], [4.386, 8.223, 7.76], [0.286, 4.534, 10.308], [6.209, 0.022, 7.679], [9.749, 0.75, 10.04], [0.701, 8.116, 7.501], [10.209, 9.089, 5.483], [2.859, 4.446, 10.62], [3.543, 4.377, 12.091], [6.171, 10.5, 6.049], [0.667, 1.459, 7.939], [8.253, 6.203, 10.604], [6.809, 5.315, 12.62], [2.24, 7.828, 12.105], [5.818, 1.536, 5.588], [7.659, 10.104, 5.473], [1.819, 3.884, 8.189], [4.148, 8.184, 6.137], [5.887, 1.155, 8.789], [1.2, 8.951, 6.197], [4.926, 4.071, 6.034], [9.696, 1.158, 8.529], [5.078, 9.391, 5.548], [9.276, 4.898, 12.553], [6.444, 4.021, 11.709], [1.77, 10.483, 6.209], [5.759, 2.565, 7.998], [5.147, 1.062, 16.449], [4.564, 2.659, 23.56], [0.564, 9.663, 21.972], [8.146, 8.617, 16.736], [9.584, 5.196, 16.334], [6.101, 2.64, 19.822], [7.23, 7.909, 22.458], [4.06, 3.892, 15.794], [4.566, 6.158, 23.559], [3.421, 0.91, 23.982], [1.692, 0.843, 20.273], [5.863, 7.908, 23.93], [1.178, 5.518, 12.637], [0.566, 6.161, 21.972], [5.814, 9.662, 21.974], [6.609, 9.813, 18.375], [0.611, 4.409, 23.927], [8.34, 2.659, 22.169], [8.342, 6.159, 22.167], [0.712, 5.968, 19.679], [7.084, 8.084, 20.349], [1.864, 2.307, 17.876], [4.35, 8.656, 16.902], [5.518, 9.938, 19.992], [9.573, 10.152, 19.05], [4.548, 8.187, 19.86], [8.67, 4.409, 23.98], [8.234, 4.828, 17.635], [5.811, 2.66, 21.973], [3.422, 7.91, 23.981], [6.71, 4.518, 20.329], [1.91, 7.774, 20.307], [0.561, 2.658, 21.969], [9.816, 2.658, 23.557], [3.42, 4.41, 23.985], [2.797, 3.474, 13.214], [5.862, 4.408, 23.929], [9.818, 9.658, 23.56], [7.072, 0.938, 20.4], [9.815, 6.158, 23.557], [0.614, 0.91, 23.929], [5.416, 3.032, 16.762], [1.979, 4.409, 22.456], [3.092, 9.66, 22.17], [6.233, 9.773, 16.355], [5.814, 6.159, 21.972], [7.463, 0.328, 15.203], [10.056, 7.645, 19.24], [1.959, 4.259, 20.262], [8.672, 0.911, 23.984], [4.566, 9.66, 23.559], [7.229, 0.909, 22.459], [7.428, 6.507, 18.368], [0.808, 9.441, 19.702], [7.97, 9.369, 13.948], [9.778, 4.712, 19.082], [3.089, 2.66, 22.171], [3.093, 6.158, 22.17], [5.94, 6.405, 19.754], [5.862, 0.911, 23.931], [1.978, 0.909, 22.455], [3.308, 7.695, 18.338], [1.782, 6.283, 18.016], [8.341, 9.66, 22.176], [1.981, 7.909, 22.456], [4.565, 3.243, 18.632], [8.672, 7.906, 23.984], [0.613, 7.911, 23.928], [7.228, 4.409, 22.456], [7.375, 2.898, 18.289], [8.298, 8.579, 18.673], [2.787, 2.482, 19.518], [2.699, 0.32, 16.157], [4.618, 6.114, 18.346], [0.262, 9.905, 11.83], [7.867, 8.968, 9.821], [1.664, 4.361, 16.229], [9.703, 2.164, 19.704], [9.871, 9.366, 14.264], [4.443, 1.104, 19.885], [6.249, 8.562, 14.74], [6.806, 4.374, 16.216], [2.708, 1.46, 11.552], [1.825, 9.22, 18.022], [5.218, 6.318, 15.292], [10.534, 7.705, 16.072], [9.039, 2.527, 14.684]]}, "run_times": ["melt and quench of 2 cells with the learned potential PET-MAD, 64 runs (159 atoms): 1,975 to 6,452 s each on 4 vCPUs (AMD EPYC, Intel Xeon).", "r²SCAN relaxation, 127 runs (159 atoms): 155 to 1,009 s each on 16 vCPUs (AMD EPYC, Intel Xeon).", "HSE06 single point, 4 runs (159 atoms): 439 to 896 s each on 16 vCPUs (AMD EPYC, Intel Xeon).", "r²SCAN relaxation (159 atoms): 468 s on 16 vCPUs (AMD EPYC)."]}